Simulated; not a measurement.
{"formula": "Ge", "space_group": "Fd-3m", "property": "relaxed structure and ground state", "method": {"name": "SCAN", "program": "VASP 6.6.1", "in_general": "The crystal is relaxed with density functional theory in VASP, a plane-wave PAW code, using SCAN, a meta-GGA functional, with spin. DFT starts from a learned potential's guess (PET-MAD or PET-OMat) where that lies near the starting structure, and from the starting structure too where the guess goes far. A few collinear magnetic orders are tried wherever a moment survives, and the relaxation keeps the starting symmetry unless such an order lowers it. All this is at 0 K, for perfectly ordered crystals, without zero-point energy, spin–orbit coupling, a Hubbard U or long-range dispersion forces. VASP gives the energies, forces and stresses, and our own optimiser moves the atoms and the cell, with the stress corrected for the finite cutoff."}, "values": {"volume_Å3_per_atom": 22.77, "density_g_per_cm3": 5.3, "formation_energy_eV_per_atom": 0.0, "band_gap_eV": 0.05, "least_direct_gap_eV": 0.05, "magnetic_order": "none"}, "structure": {"origin_choice": 2, "cell": {"a": 5.669}, "sites": [["Ge", "8a", 0.125, 0.125, 0.125]], "relaxed_in": "SCAN", "starting_structure": "a measured one from the Crystallography Open Database", "before_relaxation": {"space_group": "Fd-3m", "origin_choice": 2, "cell": {"a": 5.658}, "sites": [["Ge", "8a", 0.125, 0.125, 0.125]]}}, "measured": ["Measured at 298 K: a = 5.658 Å (Hom et al., Journal of Applied Crystallography, 1975; COD 9011999). The relaxed volume is 0.6% larger."], "notes_on_the_results": {"notes": ["Relaxed Ge: space group Fd-3m, 2 atoms in the primitive cell, 22.77 Å³ per atom, 5.30 g/cm³", "Neighbours: Ge has 4 Ge at 2.45 Å [tetrahedron].", "Formation energy: 0.000 eV per atom, from Ge (space group Fd-3m).", "Magnetism: no moments survive from a start with parallel spins.", "Band gap (SCAN): 0.05 eV, direct, at Γ."]}, "run_times": {"this_calculation": ["VASP, SCAN single point (2 atoms, 5×5×5 k-mesh, spin-polarised, light settings): 40 s on 4 vCPUs (Intel Xeon).", "The learned potential PET-OMat, finite-difference Hessian to precondition DFT's relaxation, 2 runs (2 atoms): 6 to 12 s each on 4 vCPUs (Intel Xeon).", "VASP, SCAN relaxation, 2 runs (2 atoms, 3 steps): 3.6 min (1,024 k-points) and 6.0 min (13×13×13 k-mesh) on 4 vCPUs (AMD EPYC).", "VASP, SCAN single point with band energies (2 atoms, 1,024 k-points, bands at 120 k-points): 5.5 min on 4 vCPUs (AMD EPYC).", "Together these used 64 vCPU-minutes."]}}